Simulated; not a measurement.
{"formula": "BaS", "space_group": "Fm-3m", "property": "the electronic permittivity and Born charges in a chosen functional, on the same structure", "method": {"name": "the electrons' response, starting from the crystal as relaxed in r²SCAN+rVV10", "program": "our DFT code", "settings": {"functional": "hse06"}, "run_in": "HSE06", "as_run": ["Our DFT code calculated the response to a field by perturbation theory in HSE06, on the structure from r²SCAN+rVV10."], "by_quantity": ["birefringence: HSE06, on the structure from r²SCAN+rVV10, of the electrons alone, at long wavelengths; in size", "electronic permittivity: HSE06, on the structure from r²SCAN+rVV10", "refractive index: HSE06, on the structure from r²SCAN+rVV10, of the electrons alone, at long wavelengths"], "in_general": "Perturbation theory in the chosen functional, with no U, gives the electrons' response to a uniform field, with local fields and exchange and correlation. The structure and magnetic order stay the ground state's, so a difference between functionals is the electrons' alone. Against about 20 crystals' measurements, the mean permittivity in PBEsol was typically 10% high, in r²SCAN 4% high and in HSE06 2% off, more at narrow gaps. Our DFT code, or in a repeat VASP, gives the permittivity and the Born charges, and our own scripts impose the crystal's symmetry and the charges' sum rule, and take square roots for the indices."}, "notes": ["Our DFT code calculated the response to a field by perturbation theory in HSE06, on the structure from r²SCAN+rVV10."], "values": {"electronic_permittivity_in_HSE06": 4.29, "refractive_index_in_HSE06": 2.071, "birefringence_in_HSE06": 0}, "structure": {"cell": {"a": 6.392}, "sites": [["Ba", "4a", 0, 0, 0], ["S", "4b", 0.5, 0.5, 0.5]], "relaxed_in": "r²SCAN+rVV10", "starting_structure": "a measured one from the Crystallography Open Database"}, "notes_on_the_results": {"notes": ["Electronic permittivity ε∞, with the ions held: 4.29. Well below the gap and above the vibrations, the mean gives a refractive index of 2.071.", "Born charges in e, as means over directions: Ba +2.55, S −2.55."]}, "run_times": {"this_calculation": ["Our DFT code, HSE06 single point (2 atoms, 4×4×4 k-mesh): 3 s on 16 vCPUs (Intel Xeon).", "Our DFT code, HSE06 DFPT permittivity and Born charges with their ground state (2 atoms, 4×4×4 k-mesh, 6×6×6 k-mesh for the field's response in a reduced basis, 3×3×3 k-mesh for the exact exchange in that response): 46 s on 16 vCPUs (Intel Xeon).", "Together these used 13 vCPU-minutes."]}}